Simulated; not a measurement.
{"formula": "CaSb10O10S6", "space_group": "C2/c", "property": "point defect", "of": {"defect": "O on S's site", "site": ["S", "8f", 0.1723, 0.0722, 0.3119]}, "method": {"name": "r²SCAN supercell at one k-point, searched from several starting structures in PBEsol, corrected for its size, and set against HSE06's band edges", "program": "VASP 6.6.1, with our DFT code for the band edges and the permittivity, and pydefect 0.10.1 for the correction", "known_error": "This sort of defect wasn't checked systematically, but donors' levels deeper than 0.1 eV were 0.4 eV from measured ones on average, and anion vacancies' 0.6 eV, and localised holes were up to 0.8 eV too deep; formation energies were 0.5 eV off for Schottky and Frenkel pairs, nearly all in halides, and a like calculation of neutral oxygen vacancies was 0.8 eV off."}, "notes": ["The remaining notes are on the crystal's structure and ground state.", "The gap in r²SCAN is typically 20 to 30% too narrow, by our tests."], "caution": "Some of these results are doubtful; see the notes after them.", "structure": {"cell": {"a": 25.599, "b": 5.721, "c": 17.142, "beta": 117.58}, "sites": [["Ca", "4e", 0, 0.0513, 0.25], ["Sb", "8f", 0.0484, 0.4932, 0.9096], ["Sb", "8f", 0.0601, 0.056, 0.0836], ["Sb", "8f", 0.097, 0.3885, 0.7501], ["Sb", "8f", 0.1638, 0.1131, 0.4503], ["Sb", "8f", 0.2261, 0.4095, 0.1324], ["O", "8f", 0.0242, 0.1698, 0.4815], ["O", "8f", 0.0298, 0.3844, 0.1796], ["O", "8f", 0.0438, 0.1439, 0.6637], ["O", "8f", 0.0615, 0.2808, 0.8251], ["O", "8f", 0.0824, 0.2451, 0.3717], ["S", "8f", 0.1723, 0.0722, 0.3119], ["S", "8f", 0.1751, 0.2533, 0.6417], ["S", "8f", 0.2043, 0.4836, 0.9742]], "relaxed_in": "r²SCAN", "starting_structure": "a measured one from the Crystallography Open Database"}, "values": {"host_band_gap_eV": 2.5, "stable_charges": [1, 0], "further_charges_may_be_stable": true, "transition_levels": [{"charges": "+1/0", "above_valence_band_eV": 0.29, "below_conduction_band_eV": 2.21}], "formation_energy_with_fermi_level_at_valence_band_top_eV": {"+1": -0.17, "0": 0.12}, "formation_energy_with_fermi_level_in_mid_gap_eV": 0.12, "growth_for_these_energies": {"favours_the_defect": "most", "chemical_potentials_from_elements_at_0_K_eV": {"O": -2.34, "S": -0.58}, "in_equilibrium_with": ["elemental Sb", "solid Sb₂O₃ from the Materials Project", "solid Ca₂Sb₂O₇ from the Materials Project"]}, "opposite_growth": {"chemical_potentials_from_elements_at_0_K_eV": {"O": -2.41, "S": -0.51}, "in_equilibrium_with": ["elemental Sb", "solid Ca₂Sb₂O₇ from the Materials Project", "solid Sb₂S₃ from the Materials Project"], "adds_to_formation_energy_eV": 0.13}, "unpaired_electrons": {"+1": 1, "0": 0}}, "ground_state": {"method": "r²SCAN", "program": "our DFT code", "energy_above_hull_meV_per_atom": 0, "magnetic_order": "none"}, "notes_on_the_results": {"notes": ["The perfect crystal gains by a distortion that a defect or a carrier set off in another calculation, so it is probably unstable at 0 K, and these numbers are for the undistorted form.", "Charges from +2 to −2 were calculated, in a supercell of 108 atoms whose images lie 11.4 Å apart. There, at one mean-value k-point, away from Γ, VASP relaxed 20 defect structures with PBEsol, and then, with r²SCAN, the best at each charge that the defect held. A relaxation stops, often at its first step in the second functional, once it is predicted to gain under 4 meV more in the first or 8 meV in the second, and that gain is counted. One that runs out of steps may have up to 50 meV left. The size correction (after Kumagai and Oba) uses a static permittivity taken as 15 to 26 by axis. In our DFT code's perturbation theory with r²SCAN a polar vibration is too near zero in frequency to fix the permittivity, and that vibration is taken as real and very soft. Of three sites it is on the one that is lowest at a charge of 0, by 0.29 and 0.32 eV in PBEsol. Its other charges were started only there, and on another site its levels may differ.", "Aligned by the mean electrostatic potential, HSE06's valence-band top lies 0.31 eV below r²SCAN's, and its conduction-band bottom 0.18 eV above r²SCAN's, whose gap is 2.02 eV with the supercell's settings. These values leave out spin–orbit coupling, which narrows the ground state's gap by 0.04 eV. Unless it is said below, a deep level stays put while those edges move, so its depth changes by that edge's shift.", "At the level (+1/0) the hole is localised on and around one Sb (one with 1 O and 3 S neighbours). Its energy is taken from the orbital that it empties, in the distorted cell with that orbital filled, since r²SCAN would spread it out, and moves with the valence-band top from r²SCAN to HSE06. In our tests holes that spread this far over their neighbours came out 0.2 to 0.3 eV too deep in a cell of the usual size.", "At a charge of 0, it has 2 Sb at 2.02 Å, where S had 2 Sb at 2.50 Å, and lies 0.5 Å off the site, and one S atom has moved 1.0 Å towards the defect's site. At a charge of −2, it has 2 Sb at 2.02 to 2.16 Å, where S had 2 Sb at 2.50 Å (of which 1 Sb is now 3.34 Å away), and lies 1.4 Å off the site, and one S atom has moved 1.9 Å towards the defect's site. At a charge of +1 the defect has the localised hole. 26% of its orbital is on one Sb, with 52% in all on three S nearby. The Sb's bond to O, of 2.03 Å, shortens by 0.04 Å, and its 3 bonds to S, of 2.40 to 3.03 Å, shorten by between 0.00 and 0.38 Å. Another bond of 2.71 Å, between one S and one Sb, lengthens by 0.27 Å.", "The following capture's numbers are only for information, and aren't settled, since the carrier is loosely trapped, and in GaN such a one's emission came out 0.8 eV too low. At a charge of +1 the defect can capture an electron from the conduction-band bottom, which frees 2.21 eV. The atoms then move, by 7.0 amu^½ Å in mass-weighted distance, and give 0.59 eV to phonons, so the emission peaks at 1.62 eV. Of that relaxation, 0.15 eV is the correction for the cell's size, mostly for the ions' polarisation beyond it. The motion and its forces are only those within the cell. By the forces that set off that motion, the phonons' mean energy is 34 meV, and so the Huang–Rhys factor is 17. That makes the band 0.34 eV wide at half its height in the cold, and 0.44 eV at 300 K. The two states' parabolas cross 1.1 eV up, which is the classical barrier to capture without light. Any error in HSE06's gap passes into these energies.", "At a charge of −2, but for the move of the conduction-band bottom to HSE06's, electrons are bound hardly more deeply than in the perfect crystal, if at all, and may lie on the host. So that charge isn't counted. Whether a charge more negative than 0 is stable isn't known, since that turns on an energy that this method can't give.", "These numbers aren't settled, and are only for information. With the Fermi level at the valence-band top, the formation energy came out at 3.03 eV at a charge of −1 and 4.08 eV at −2. Counted from the valence-band top, the runs put the level (0/−2) at 1.98 eV.", "O₂ is taken as no richer than at 1000 K and 1 bar, and all else is at 0 K. With the Fermi level less than 0.17 eV above the valence-band top its energy is below zero, so it would form until it had pushed the Fermi level back.", "At a charge of +1 the hole is no deeper than so loose a carrier can come out too deep, so it may not be localised at all. An electron that might trap itself beside it wasn't sought. Only the nearest neighbours are listed, so longer bonds may be left out. HSE06 often makes so wide a gap too narrow, by a few tenths of an eV or, in the widest, by over 2 eV, so levels may lie further from one edge or both than is given, and one just inside the true gap may be missed. The edges' error also passes into the formation energies of charged states, and of those with a shallow or localised carrier."]}, "run_times": {"this_property": ["Our DFT code, HSE06 single point with band energies (54 atoms, 5 k-points, bands at 4 k-points): 12 min on 32 vCPUs (AMD EPYC).", "Our DFT code, r²SCAN single point with band energies (54 atoms, 24 k-points, bands at 4 k-points): 27 s on 16 vCPUs (AMD EPYC).", "Our DFT code, r²SCAN DFPT Γ-point phonons, permittivity and Born charges with their ground state (54 atoms, 24 k-points, further k-points of its own for the field's response): 15 min on 16 vCPUs (AMD EPYC).", "Our DFT code, r²SCAN DFPT Γ-point phonons with their ground state (54 atoms, 60 k-points): 40 min on 16 vCPUs (AMD EPYC).", "pydefect, finite-size charge corrections, 23 runs: 2 to 13 s each on 4 vCPUs, summing to 88 s.", "Its runs, timed or not, include those on the perfect crystal, and any on an element, but not those behind its hull of competing phases."]}}